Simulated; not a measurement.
{"formula": "MnPtSn", "space_group": "F-43m", "property": "relaxed structure and ground state", "method": {"name": "optB88-vdW", "program": "VASP 6.6.1", "in_general": "The crystal is relaxed with density functional theory in VASP, a plane-wave PAW code, using optB88-vdW, a nonlocal van der Waals functional, with spin. DFT starts from a learned potential's guess (PET-MAD or PET-OMat) where that lies near the starting structure, and from the starting structure too where the guess goes far. A few collinear magnetic orders are tried wherever a moment survives, and the relaxation keeps the starting symmetry unless such an order lowers it. All this is at 0 K, for perfectly ordered crystals, without zero-point energy, spin–orbit coupling or a Hubbard U. VASP gives the energies, forces and stresses, and our own optimiser moves the atoms and the cell, with the stress corrected for the finite cutoff.", "caveats": ["This functional's exchange is a GGA's, which makes a magnetic insulator's gap far too narrow, or closes it. In our test rev-vdW-DF2 gave NiCl₂ 1.0 eV, where HSE06 gave 4.2."]}, "notes": ["This functional's exchange is a GGA's, which makes a magnetic insulator's gap far too narrow, or closes it. In our test rev-vdW-DF2 gave NiCl₂ 1.0 eV, where HSE06 gave 4.2."], "structure": {"cell": {"a": 6.208}, "sites": [["Mn", "4a", 0, 0, 0], ["Pt", "4c", 0.25, 0.25, 0.25], ["Sn", "4b", 0.5, 0.5, 0.5]], "relaxed_in": "optB88-vdW", "starting_structure": "a measured one from the Crystallography Open Database", "before_relaxation": {"space_group": "F-43m", "cell": {"a": 6.263}, "sites": [["Mn", "4a", 0, 0, 0], ["Pt", "4c", 0.25, 0.25, 0.25], ["Sn", "4b", 0.5, 0.5, 0.5]]}}, "values": {"volume_Å3_per_atom": 19.94, "density_g_per_cm3": 10.24, "formation_energy_eV_per_atom": -0.307, "band_gap_eV": 0.0, "magnetic_order": "ferromagnetic", "net_spin_moment_μB_per_formula_unit": 3.63, "largest_atomic_spin_moment_μB": 3.71}, "measured": ["Measured at an unlisted temperature: a = 6.263 Å (Masumoto and Watanabe, Transactions of the Japan Institute of Metals, 1973; COD 1522488). The relaxed volume is 2.6% smaller."], "notes_on_the_results": {"notes": ["Relaxed MnPtSn: space group F-43m, 3 atoms in the primitive cell, 19.94 Å³ per atom, 10.24 g/cm³", "Neighbours: Mn has 4 Pt at 2.69 Å and 6 Sn at 3.10 Å. Pt has 4 Mn at 2.69 Å and 4 Sn at 2.69 Å. Sn has 4 Pt at 2.69 Å and 6 Mn at 3.10 Å.", "Formation energy: −0.307 eV per atom, from antiferromagnetic γ-Mn (space group I4/mmm, not its usual form), fcc Pt (space group Fm-3m) and grey Sn (space group Fd-3m).", "Magnetism: ferromagnetic, with a net moment of 3.63 μB per formula unit (μ₀M = 0.708 T). The moments within atomic spheres, whose radii are about 0.4 of each atom's shortest bond and so grow with it, are Mn 3.71, Pt 0.04, Sn −0.09 μB.", "This is the lowest state found from five collinear starts. On the structure relaxed from parallel spins, rougher runs with fewer k-points give the states these energies in meV per Mn, by the share of Mn–Mn pairs that are opposed: parallel, 0; 1/4 at 4.40 Å and half at 6.22 Å, +18.7; half at 4.40 Å and all at 6.22 Å, +61; 2/3 at 4.40 Å and 1/3 at 6.22 Å, +78. With each relaxed and with the full k-points, the best other state of short period lies 59 meV per Mn higher. An order that turns over less often, as with two layers up and two down, or unevenly, as with one spin in four, lies closer to parallel spins, at +25 meV per Mn with the full k-points, but isn't counted as the best other state. The list leaves out further states, from +99 up.", "Band gap (optB88-vdW): none, so it is a metal. The density of states at the Fermi level, averaged over about 0.1 eV, is 0.69 per eV per atom. Its spin polarisation is 29%, in favour of the minority spin."]}, "run_times": {"this_calculation": ["VASP, optB88-vdW single point, 10 runs (spin-polarised): from 19 s (3 atoms, 4×4×4 k-mesh, light settings) to 7.4 min (12 atoms, 432 k-points) on 16 vCPUs (AMD EPYC), summing to 20 min.", "The learned potential PET-OMat, finite-difference Hessian to precondition DFT's relaxation, 4 runs: from 13 s (3 atoms) to 15 s (12 atoms) on 4 vCPUs (AMD EPYC), summing to 57 s.", "VASP, optB88-vdW relaxation, 4 runs (spin-polarised): from 1.9 min (3 atoms, 7×7×7 k-mesh, 3 steps) to 9.9 min (12 atoms, 100 k-points, 3 steps) on 16 vCPUs (AMD EPYC), summing to 21 min.", "VASP, optB88-vdW single point with band energies (3 atoms, 12×12×12 k-mesh, bands at 72 k-points, spin-polarised): 96 s on 16 vCPUs (AMD EPYC).", "Together these used 12 vCPU-hours."]}}